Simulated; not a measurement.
{"defect": "a dangling bond on Ge, backed by three O", "passivant": "As in place of the Ge", "place": "3.6 Å into the amorphous GeO₂ from interface 2, Ge(001) under GeO₂", "stack": "GeO₂ on Ge(001)", "series": ["one dangling bond's passivants (at H104, a dangling bond on Ge, backed by three O) in a stack of GeO₂ on Ge(001), by the passivant", "As in place of the Ge on the dangling bonds in a stack of GeO₂ on Ge(001)"], "model": "The clean cell has 193 atoms and is 11.4 × 11.4 Å in the plane. It repeats 18 Å of Ge and 11 Å of amorphous GeO₂, with no vacuum. In the plane the Ge has r²SCAN's lattice constant (a = 5.677 Å). The film is one small, fully bonded network of about 3.6 g/cm³, which stands in for the glass. The channel's atoms with one, two and three bonds to O number 4, 4 and 0 at interface 1, and 1, 4 and 3 at interface 2. The cell is one of 48 networks that were annealed by switching bonds under a model of springs, with six H atoms on chosen sorts of site. The learned potential PET-MAD relaxed the lowest, and r²SCAN chose among eight for a low energy, a clean gap, a small field in the channel and a usual density. The cell was aged until 47 anneals and pushes with PET-MAD proposed nothing that r²SCAN put 0.01 eV lower. r²SCAN then relaxed its atoms and its period. A real interface has many local structures, and this is only one.", "method": "Plane-wave PAW DFT in our DFT code, with waves that fade out about a cutoff of 510 eV and end at 561, the one k-point (¼, ¼, ¼) and 0.01 eV of Gaussian smearing. The meta-GGA r²SCAN and the screened hybrid HSE06 each relaxed all the atoms, at a fixed lattice. The learned potential PET-MAD, which knows no charge, relaxed 11 starts of the bare defect and 14 with the passivant, and proposed their forms. Rough neutral single points, and then the relaxed states' orbitals, suggested which charges could be stable with the Fermi level between about -1.6 and 1.9 eV on HSE06's scale below. No charge past ±4 was tried, nor past ±2 in a cell that differs from the clean one only by an O atom or an added H. r²SCAN relaxed the likeliest forms, and any that were built by rule, with the charge +1, 0 or −1 when bare and 0 with the passivant. HSE06 relaxed the lowest of them, and further starts. Each charge's lowest state was then solved again with a free spin and a search for lower electronic states. A charge counts only if it stays at the defect, and its periodic images are removed by this study's own solution of Komsa and Pasquarello's model for layered dielectrics. The single points are only of the charges that HSE06 holds. So small a cell can't show a shallow level. A layer's band edges are calculated apart, in the same functional on a k-mesh, and lined up by the potential at its inner atoms. They are the bulk material's, and lack a thin layer's confinement, though a monolayer's are those of the lone sheet. A crystal's have r²SCAN's shift from spin–orbit coupling, which nothing else has, and a glass's lie in the tails of its bands. No energy has vibrations or temperature.", "known_errors": "Against 10 measured activation energies of H₂'s reaction with dangling bonds and of the H's loss, with zero-point terms, HSE06 was 0.35 eV off on average (16% of their size). That missed our marks, but beat predicting no change between like cases. The others' mean misses were: HISS 0.36 eV (17%), r²SCAN 0.39 eV (18%). At the Si and Ge of a channel, its barriers counted from H₂ in the gas were on average 0.33 eV too low (21%), and its energies to free an H atom 0.48 eV too high (18%). Some of the measured barriers count from H₂ dissolved in the oxide, which could move that first error by 0.1 eV (6%) either way. Those are all in Si, SiGe, SiC or SiO₂, and no other material's, passivant's or step's energy was checked. r²SCAN's anharmonic X–H stretches were on average 2.6% from 12 measured ones, some of them on free surfaces. That failed our check, as it did no better between like cases than predicting no change. Against 10 measured levels of dangling bonds at Si and SiC under SiO₂, HSE06 was 0.58 eV off on average (28% of the gap). That failed our check, as it did no better between like cases than predicting no change. On Si its +1/0 levels were on average 0.31 eV too low (28%), and its 0/−1 levels 0.13 eV too high (12%). On SiC those of a C adatom over a second-layer C, which may not be the measured centre, were 2.01 eV too high (62%). Against 46 measured levels of main-group defects in bulk crystals, placed in the middle of such stacks' channels, HSE06 gave a value for 43, and was 0.13 eV off on average (7% of the gap). That missed our marks, but beat predicting no change between like cases. Against 24 measured levels of transition metals placed likewise, HSE06 was 0.18 eV off on average (13% of the gap). That passed our check. Against 9 measured levels in insulators, which are less surely assigned, HSE06 gave a value for 7, and was 0.54 eV off on average (8% of the insulator's calculated gap), mostly too low. That missed our marks, but beat predicting no change between like cases. Against 36 measured valence offsets at insulators, HSE06 was 0.73 eV off on average (36% of their size), mostly too low. That missed our marks, but beat predicting no change between like cases. HSE06's isotropic hyperfine couplings were a median of 22% from 9 measured ones. That missed our marks, but beat predicting no change between like cases. This stack's HSE06 barrier for holes from Ge into amorphous GeO₂, as a mean over its interfaces, is 0.64 eV (16%) under the median of 3 laboratories' measurements, which span 0.9 eV. A 4×4 k-mesh moved r²SCAN's formation energies of seven defects by up to 0.03 eV (about 1%) in a stack on Si that is 12 Å wide, and a Si vacancy's by 0.18 eV (about 5%) in one of 11 Å. The search for forms had one round unless the method says two, and it can miss a lower one, above all in a glass. After one round, a harder search put some charge over 0.1 eV lower in r²SCAN in 18 of 70 random defects, by 0.55 eV on average (19% of those formation energies) and up to 1.3. After two, a third round did so in 8 of 50 others, by 0.47 eV on average (23% of those formation energies) and up to 1.0. A state with fewer than two unpaired electrons had our DFT code's light search for lower electronic states, and its standard one lowered none of 180 such states. In 139 defects, VASP's r²SCAN levels on the same structures differed by 0.02 eV on average (0.8% of the first layer's HSE06 gap). In 73 cases drawn at random, a wider search from another seed found a passivated form over 0.1 eV lower in r²SCAN for 21, by up to 3.44 eV (74% of its binding energy). In 69 cases, VASP's r²SCAN binding energy on the same structures differed by 0.03 eV on average (0.5%).", "notes": ["Bare: In r²SCAN charge 0 lies 0.48 eV lower, by its relaxation alone, once the defect has moved to a site nearby, which isn't counted here.", "Bare: The defect may have further levels in its own layer's wider gap, since a charge whose orbital lies in the bands of Ge can't be kept on it here.", "With the passivant: No other charge was run, as no form had an orbital at the defect that could take one in that range. This cell can't show a shallow level.", "With the passivant: The defect may have further levels in its own layer's wider gap, since a charge whose orbital lies in the bands of Ge can't be kept on it here.", "Bare: In a separate study of the same states, a cell of twice the area moved HSE06's level +1/0 by +0.18 eV (27% of the gap). So the levels aren't converged to better than that."], "conventions": "Edges, levels and orbitals count from each functional's own valence edge of Ge, where that layer comes nearest to the bare defect. A built-in field makes that edge vary with depth, which moves any energy that changes the charge. A binding energy is what it takes to remove the passivant, and a reaction energy is negative where passivation gives energy off. A solid element has its r²SCAN structure, with rVV10 for As, a dense k-mesh, and no spin unless it's Cr, Mn, Fe, Co or Ni. An energy at an edge or at mid-gap has the Fermi level there in Ge, and each defect in its lowest held charge. Atoms keep their numbers in the clean stack, added ones follow those, and z runs across the layers. Each near atom is at its periodic image nearest the defect, so a bond may cross the cell's edge. An IAO charge is an atom's charge in our DFT code's intrinsic atomic orbitals.", "band_edges_eV": {"HSE06": {"Ge": {"valence": 0.0, "conduction": 0.67}, "amorphous GeO₂": {"valence": -3.28, "conduction": 1.91}}, "HISS": {"Ge": {"valence": 0.0, "conduction": 0.93}, "amorphous GeO₂": {"valence": -3.77, "conduction": 2.52}}, "TASK": {"Ge": {"valence": 0.0, "conduction": 0.73}, "amorphous GeO₂": {"valence": -2.87, "conduction": 2.36}}, "r²SCAN": {"Ge": {"valence": 0.0, "conduction": 0.26}, "amorphous GeO₂": {"valence": -2.59, "conduction": 1.35}}, "G₀W₀ from HSE06, in the bulk crystal, on HSE06's scale, with no like correction to the defect's levels": {"known_error": "G₀W₀'s edges aren't shown to be better than the hybrids'.", "Ge": {"valence": -0.51, "conduction": 0.27}}}, "reaction_energy_at_mid-gap_eV": {"exchanging atoms with grey As and Ge": {"HSE06": -0.55, "HISS": -0.56, "r²SCAN": -0.46}}, "effect on the gap of Ge": {"bare, it has a deep level in the gap; with the passivant, it is neutral across the gap": ["HSE06", "HISS"], "bare, it is neutral across the gap; with the passivant, it is neutral across the gap": ["r²SCAN"]}, "lowest_held_charges_as_the_Fermi_level_rises_through_that_gap": {"bare": {"HSE06": ["+1", "0", "−1"], "HISS": ["+1", "0", "−1"], "TASK": ["0", "−1"], "r²SCAN": ["0"]}, "passivated": {"HSE06": ["0"], "HISS": ["0"], "r²SCAN": ["0"]}}, "charge_transition_levels_eV": {"bare": {"0/−1": {"HSE06": 0.61, "HISS": 0.89, "TASK": 0.47, "r²SCAN": 0.34}}, "passivated": "No deep level was found."}, "agreement_of_the_functionals": {"all_give_the_reaction_with_the_elements_one_sign": true, "all_give_one_effect_on_the_gap": false}, "bare_at_mid-gap_in_HSE06": [{"charge": "0", "net_spin_moment_mu_B": 1, "atoms": [{"atom": "Ge103", "bonds_angstrom": {"O177": 1.748, "O152": 1.766, "O142": 1.787}, "bond_angles_degrees": [100.3, 104.2, 108.4], "iao_charge": 1.24, "iao_charge_in_the_clean_stack": 1.39}], "largest_move_of_a_host_atom_angstrom": {"within 5 Å": 0.06, "beyond": 0.04}, "hirshfeld_spins": {"Ge103": 0.56, "O177": 0.12, "O152": 0.12, "O142": 0.12}, "hyperfine_couplings_MHz": [{"atom": "Ge103", "isotope": "Ge-73", "isotropic": -560.3, "principal_values": [-604.4, -538.3, -538.2]}, {"atom": "O177", "isotope": "O-17", "isotropic": -42.4, "principal_values": [-87.7, -20.4, -18.9]}, {"atom": "O152", "isotope": "O-17", "isotropic": -35.2, "principal_values": [-79.9, -13.6, -12.3]}, {"atom": "O142", "isotope": "O-17", "isotropic": -27.5, "principal_values": [-71.5, -6.0, -4.9]}], "localised_orbitals": [{"eV": -1.38, "spin": "up", "filling": 1.0, "share_on_the_near_atoms": 0.79, "largest_shares": {"Ge103": 0.41, "O177": 0.11, "O152": 0.11, "O142": 0.1}}, {"eV": 1.16, "spin": "down", "filling": 0.0, "share_on_the_near_atoms": 0.74, "largest_shares": {"Ge103": 0.4, "O177": 0.09, "O152": 0.09, "O142": 0.09}}], "included_correction_for_periodic_images_eV": 0.0}], "passivated_in_HSE06": [{"charge": "0", "net_spin_moment_mu_B": 0, "atoms": [{"atom": "As194", "bonds_angstrom": {"O177": 1.758, "O152": 1.776, "O142": 1.795}, "bond_angles_degrees": [92.3, 94.7, 98.0], "iao_charge": 1.3}], "new_bonds_angstrom": {"O142–As194": 1.8, "O152–As194": 1.78, "O177–As194": 1.76}, "largest_move_of_a_host_atom_angstrom": {"within 5 Å": 0.14, "beyond": 0.06}, "localised_orbitals": [{"eV": -2.33, "spin": "both", "filling": 1.0, "share_on_the_near_atoms": 0.62, "largest_shares": {"As194": 0.25, "O177": 0.12, "O152": 0.11, "O142": 0.1}}], "included_correction_for_periodic_images_eV": 0.0, "near_atoms_angstrom": {"As194": [0.0, 0.0, 0.0], "O177": [0.83, -1.47, 0.5], "O152": [0.53, 0.02, -1.69], "O142": [-1.53, -0.84, -0.42], "Ge108": [-2.96, 0.19, -0.42], "Ge114": [1.67, 1.12, -2.39], "Ge130": [1.93, -1.82, 1.8], "O157": [-2.6, 1.62, -1.33], "O159": [-3.16, 0.73, 1.23], "O189": [3.1, 1.06, -1.39], "O149": [0.81, 3.07, 1.73], "O143": [1.24, -1.39, 3.35], "O169": [3.42, -1.04, 1.36], "O138": [1.11, 2.76, -2.5], "O191": [-0.82, -3.68, 0.96], "O160": [-0.97, 1.7, 3.47], "O162": [-2.68, -1.84, 2.42]}}], "run_times": ["r²SCAN relaxation in our DFT code, 9 runs (192 to 193 atoms): 119 to 843 s each on 16 vCPUs (AMD EPYC, Intel Xeon).", "search of the defect's forms with the learned potential PET-MAD, 2 runs (192 atoms): 167 to 373 s each on 16 vCPUs (AMD EPYC).", "r²SCAN single point with a search for lower states in our DFT code, 4 runs (192 to 193 atoms): 159 to 1,080 s each on 16 vCPUs (AMD EPYC, Intel Xeon).", "r²SCAN rough single points on the proposed forms in our DFT code, 3 runs (192 atoms): 48 to 185 s each on 16 vCPUs (AMD EPYC 9755, Intel Xeon).", "HSE06 relaxation in our DFT code (193 atoms): 317 s on 32 vCPUs (AMD EPYC).", "HSE06 single point with a search for lower states in our DFT code, 4 runs (192 to 193 atoms): 40 to 102 s each on one H200.", "HSE06 relaxation in our DFT code, 3 runs (192 atoms): 18 to 28 s each on one H200.", "HISS single point with a search for lower states in our DFT code, 4 runs (192 to 193 atoms): 60 to 116 s each on one H200.", "TASK single point with a search for lower states in our DFT code, 4 runs (192 to 193 atoms): 150 to 849 s each on 16 vCPUs (AMD EPYC).", "r²SCAN relaxation in our DFT code (192 atoms): 11 s on one H100.", "r²SCAN single point with a search for lower states in our DFT code (192 atoms): 13 s on one H100.", "HSE06 relaxation in our DFT code (192 atoms): 18 s on one H100.", "HSE06 single point with a search for lower states in our DFT code (192 atoms): 44 s on one H100.", "HISS single point with a search for lower states in our DFT code (192 atoms): 58 s on one H100."]}